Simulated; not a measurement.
{"material": "P6₃/mmc La(0001) on Im-3m W(111)", "family": "joints between two conductors", "design": {"substrate": "W", "film": "La", "fit": 1}, "method": "One abrupt interface between two stoichiometric slabs in vacuum, at 0 K, with the film strained to the substrate. Indices are on the axes of each space group's standard setting. Each crystal was relaxed beforehand in r²SCAN+rVV10 in VASP. The learned potential PET-MAD ranked its faces and endings, and with D3 chose the arrangement, and but for magnetic metals and some other magnets set the film's thinning and inner displacements and each slab's far face, which DFT holds as they are. r²SCAN+rVV10 in our DFT code (PAW, 480 eV, dipole correction) relaxed up to 6 Å on each side of the interface, and the same atoms of each slab alone, for up to three pairs of endings. The values are those of the pair with the highest work of separation less the cost of its two cuts, which is the potential's less what the bare slabs gain in DFT.", "check_against_measurements": {"summary": "The works were compared with published values for 30 pairs. The 6 pairs of solid elements, whose values rest on estimated surface energies, were 0.27 J/m² off (root mean square), but the 24 of a metal on a carbide, nitride or boride, mostly measured as liquid drops and then raised by 28% (the median by which the solid metals' calculated surface energies exceed their liquids' measured surface tensions), were 1.3 J/m² too high on average, and their differences hardly beat predicting none (1.15 against 1.26 J/m²). The work functions of 41 faces, nearly all of elements, were 0.31 eV off, and 0.11 eV too low on average. Works between other compounds, and the distance, are unchecked. About a fifth of the library was added after this comparison: most of its magnets, ordered alloys and semimetals, every crystal of over 24 atoms, and those with Pr, Nd or a noble gas.", "properties": {"work of separation": {"bar": "missed, with an error in a change of 1.18 J/m², against a bar of 0.45 and 1.44 for predicting no change", "least_change_taken_as_resolved": "1.45 J/m²"}, "contact potential": {"bar": "missed, with an error in a change of 0.41 eV, against a bar of 0.30 and 0.82 for predicting no change", "least_change_taken_as_resolved": "0.45 eV"}}}, "warnings": ["Nothing tests how far the two crystals would react in time, or whether this interface could be grown. Other faces, endings or oxygen contents can give very different values."], "substrate": {"formula": "W", "space_group": "Im-3m", "lattice_lengths_A": [3.159, 3.159, 3.159], "face": "(111)", "cells_in_the_ending": 1, "outer_planes_before_relaxing": "W, W at 0.9 Å, W at 1.8 Å, W at 2.7 Å", "bare_work_function_eV": 4.26}, "film": {"formula": "La", "space_group": "P6_3/mmc", "lattice_lengths_A": [3.75, 3.75, 11.956], "face": "(0001)", "cells_in_the_ending": 1, "outer_planes_before_relaxing": "La, La at 3.0 Å", "note": "The lattice lengths are the unstrained crystal's, and the bare levels the strained film's.", "bare_work_function_eV": 3.32}, "fit": "4 cells of La(0001) on 3 of W(111), with [2-1-10] along [1-21], in 51.8 Å² and 55 atoms; the film is strained by +3.2% and +3.2% in the plane and −2.7% along its normal", "values": {"work_of_separation_J_per_m2": 3.3, "shortest_distance_across_A": 2.72, "contact_potential_eV": -0.94}, "standard_errors": {}, "definitions": {"work_of_separation_J_per_m2": "The energy to part the interface into two relaxed slabs, with the film still strained.", "shortest_distance_across_A": "The shortest distance between an atom of the substrate and one of the film.", "contact_potential_eV": "The film's work function less the substrate's, on the bare faces that join."}, "search": ["the learned potential PET-MAD, with D3's dispersion, relaxed 32 placings, and has a work of separation of 3.71 J/m² for this one", "La ends, before relaxing and in one cell of its face, in La, La at 3.0 Å"], "other_endings": [], "bonding": "shortest distance across 2.72 Å (La–W, the film's atom first); contacts within 1.17 times their covalent radii and 0.7 Å of both atoms' shortest: La–W 11.6 per nm² at 2.72–3.41 Å", "structure": {"cell_A": [[0.0, 7.738, 0.0], [-6.701, -3.869, 0.0], [0.0, 0.0, 34.56]], "symbols": "W W W W W W W W W W W W W W W W W W W W W W W W W W W W W W W W W W W W W W W La La La La La La La La La La La La La La La La", "substrate_atoms": 39, "positions_from_the_learned_potential_A": [[-4.46, -0.0, 6.82], [-2.23, 1.29, 7.55], [-4.46, 2.57, 8.34], [-6.7, 3.87, 9.31], [-2.23, 1.29, 10.23], [-4.47, 2.58, 11.14], [-4.47, -0.0, 12.06], [-2.23, 1.29, 12.98], [-4.47, 2.58, 13.87], [-4.47, 0.0, 14.79], [-2.26, 1.28, 15.7], [-4.47, 2.58, 16.61], [-4.51, -0.03, 17.4], [-6.7, 3.87, 6.82], [-4.46, 5.15, 7.55], [-6.7, -1.3, 8.34], [-2.23, 3.87, 9.31], [-4.46, 5.16, 10.23], [-6.7, -1.29, 11.14], [0.0, 0.0, 12.06], [-4.47, -2.58, 12.98], [-0.0, 2.58, 13.88], [-0.0, 0.01, 14.78], [-4.45, 5.15, 15.69], [-0.0, 2.59, 16.64], [-6.7, -3.81, 17.38], [-2.23, 3.87, 6.82], [-6.69, 1.29, 7.55], [-2.23, 6.44, 8.34], [-4.46, -0.0, 9.31], [-6.7, 1.29, 10.23], [-2.23, 6.45, 11.14], [-2.23, 3.87, 12.06], [-0.0, 5.16, 12.98], [-2.24, -1.29, 13.87], [-2.23, 3.87, 14.78], [-0.0, 5.18, 15.7], [-2.24, -1.29, 16.6], [-2.19, 3.85, 17.39], [-5.57, -3.12, 27.74], [-6.68, 2.68, 25.04], [-4.44, 2.64, 22.1], [-0.01, 5.74, 19.13], [-5.57, 0.75, 27.74], [-6.68, -1.19, 25.04], [-4.38, -1.06, 22.01], [-6.7, -1.26, 19.82], [-2.22, -1.18, 27.74], [-3.32, 4.61, 25.04], [-1.26, 4.52, 22.05], [-4.0, 4.87, 19.1], [-2.22, 2.69, 27.74], [-3.32, 0.74, 25.04], [-0.92, 0.6, 22.11], [-2.69, 1.03, 19.13]], "relaxed_positions_A": [[-4.46, -0.0, 6.82], [-2.23, 1.29, 7.55], [-4.46, 2.57, 8.34], [-6.7, 3.87, 9.31], [-2.23, 1.29, 10.23], [-4.47, 2.58, 11.14], [-4.47, 0.0, 12.06], [-2.24, 1.29, 12.98], [-4.47, 2.58, 13.88], [-4.47, 0.0, 14.78], [-2.26, 1.28, 15.71], [-4.46, 2.58, 16.63], [-4.54, -0.03, 17.38], [-6.7, 3.87, 6.82], [-4.46, 5.15, 7.55], [-6.7, -1.3, 8.34], [-2.23, 3.87, 9.31], [-4.46, 5.16, 10.23], [-6.7, -1.29, 11.14], [0.0, 0.0, 12.06], [-4.46, -2.58, 12.98], [-0.0, 2.58, 13.88], [0.0, -0.0, 14.78], [-4.44, 5.15, 15.71], [0.0, 2.58, 16.58], [-6.7, -3.79, 17.37], [-2.23, 3.87, 6.82], [-6.69, 1.29, 7.55], [-2.23, 6.44, 8.34], [-4.46, -0.0, 9.31], [-6.7, 1.29, 10.23], [-2.23, 6.45, 11.14], [-2.23, 3.87, 12.06], [0.0, 5.16, 12.98], [-2.23, -1.29, 13.88], [-2.23, 3.87, 14.78], [-0.0, 5.18, 15.71], [-2.23, -1.29, 16.63], [-2.16, 3.83, 17.38], [-5.54, -3.2, 28.09], [-6.64, 2.59, 25.39], [-4.43, 2.6, 22.44], [0.01, 5.84, 19.23], [-5.54, 0.67, 28.09], [-6.64, -1.28, 25.39], [-4.36, -1.16, 22.47], [-6.7, -1.24, 19.72], [-2.18, -1.27, 28.09], [-3.29, 4.52, 25.39], [-1.19, 4.52, 22.48], [-3.92, 4.82, 19.21], [-2.18, 2.6, 28.09], [-3.29, 0.65, 25.39], [-0.99, 0.6, 22.5], [-2.77, 0.98, 19.22]], "largest_force_eV_per_A": 0.064}, "run_times": ["structure search with the learned potential PET-MAD and D3 (55 atoms): 84 s on 16 vCPUs (AMD EPYC).", "r²SCAN+rVV10 relaxation of a slab in our DFT code (55 atoms): 1,586 s on 16 vCPUs (Intel Xeon).", "r²SCAN+rVV10 single point of a slab in our DFT code, 2 runs (16 to 55 atoms): 46 to 653 s each on 16 vCPUs (AMD EPYC).", "r²SCAN+rVV10 relaxation of a slab in our DFT code (39 atoms): 93 s on 16 vCPUs (AMD EPYC).", "r²SCAN+rVV10 single point of a slab in our DFT code (39 atoms): 62 s on 16 vCPUs (AMD EPYC).", "r²SCAN+rVV10 relaxation of a slab in our DFT code (16 atoms): 98 s on 16 vCPUs (AMD EPYC)."]}